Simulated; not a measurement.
{"formula": "Zr2AuZn2", "space_group": "P4/mbm", "property": "Bader charges", "method": {"name": "r²SCAN, with Bader's analysis of the density", "program": "our DFT code", "known_error": "In our tests on over 100 crystals, our DFT code's and VASP's mean charges of an element differed by 0.01 e in the median, and by about 0.3 e at most, in perchlorates, where our DFT code's match a calculation with all the electrons."}, "notes": ["A Bader charge is not an oxidation state: in a salt it's usually smaller, and in an alloy it also counts how the atoms share the space.", "Our own script averages the atoms' charges, and gives any maximum of the density on a bond between two like atoms of a non-metal or metalloid to those atoms.", "Electrons between the atoms, as in an electride, count as an atom's unless the density has a maximum there.", "The values leave out spin–orbit coupling."], "structure": {"cell": {"a": 6.713, "c": 4.001}, "sites": [["Zr", "4g", 0.1705, 0.6705, 0], ["Au", "2b", 0, 0, 0.5], ["Zn", "4h", 0.3705, 0.8705, 0.5]], "relaxed_in": "r²SCAN", "starting_structure": "a calculated one from the Open Quantum Materials Database"}, "values": {"mean_charges_e": {"Zr": 1.46, "Au": -1.45, "Zn": -0.74}, "mean_basin_volumes_Å3": {"Zr": 15.6, "Au": 25.8, "Zn": 16.6}}, "ground_state": {"method": "r²SCAN", "program": "our DFT code", "energy_above_hull_meV_per_atom": 20, "magnetic_order": "none"}, "run_times": {"this_property": ["Our DFT code, r²SCAN single point with Bader charges (10 atoms, 504 k-points): 29 s on 4 vCPUs (AMD EPYC)."]}}